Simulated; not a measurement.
{"formula": "Ca2YSbO6", "space_group": "R3", "property": "Mössbauer parameters", "of": {"nucleus": "121Sb"}, "method": {"name": "r²SCAN", "program": "dft", "known_error": "In our tests its isomer shifts missed 16 measured ones by 0.5 mm/s on average, and its quadrupole couplings missed 83 measured ones of various elements, three of them Sb's, by 10% in the median."}, "notes": ["The parameters are for atoms at rest. Velocities are for the γ ray of 37.13 keV. The coupling is eQVzz, for the ground level's tabulated quadrupole moment Q of −543 mb (Stone, IAEA, INDC(NDS)-0833, 2021).", "The isomer shift is against InSb, from the density at the nucleus by a straight line that is fitted to the measured shifts of 16 sites. In our tests that line put InSb itself at +0.47 mm/s, and not at zero. How well it ranks similar crystals hasn't been tested.", "Spin–orbit coupling is left out, which can move the gradients at and beside Sb. In our tests it moved some heavy elements' by next to nothing, and Bi's in Bi₂Se₃ by over half.", "The remaining notes are on the crystal's structure and ground state.", "The gap in r²SCAN is typically 20 to 30% too narrow, by our tests."], "values": {"sites": {"Sb": {"isomer_shift_mm_per_s": 8.29, "quadrupole_coupling_mm_per_s": -0.31, "Vzz_1e21_V_per_m2": 0.71, "asymmetry": 0, "Vzz_axis": "along c"}}}, "structure": {"cell": {"a": 5.688, "c": 14.411}, "sites": [["Ca", "3a", 0, 0, 0], ["Ca", "3a", 0, 0, 0.4979], ["Y", "3a", 0, 0, 0.2253], ["Sb", "3a", 0, 0, 0.7195], ["O", "9b", 0.0085, 0.4051, 0.4576], ["O", "9b", 0.0816, 0.711, 0.2993]], "relaxed_in": "r²SCAN", "starting_structure": "a calculated one from the Alexandria database"}, "ground_state": {"method": "r²SCAN", "program": "dft", "energy_above_hull_meV_per_atom": 22, "magnetic_order": "none"}, "notes_on_the_results": {"notes": ["By Löwdin's projections, Sb's valence shell holds 0.97 s and 1.79 p electrons, of which the p orbital along the axis of Vzz holds 0.60 electrons, and the two across it 0.60 each on average. These counts move charge from anions to cations, so they compare only between sites with like neighbours, and to about 0.03 electron. In our tests an imbalance of under 0.2 electron followed the gradient poorly. In a few test crystals an s electron was worth about −19 mm/s of shift, and a p electron +1.", "The remaining notes are on the crystal's structure and ground state.", "The crystal lies 22 meV per atom above another structure of this formula, one from our own calculations in space group P2_1/c."]}, "run_times": {"this_property": ["r²SCAN single point with electric field gradients (10 atoms, 7×7×7 k-mesh): 14 s on 4 vCPUs (AMD EPYC).", "r²SCAN single point (10 atoms, 7×7×7 k-mesh): 13 s on 4 vCPUs (AMD EPYC).", "Together these used 1.8 vCPU-minutes."]}}